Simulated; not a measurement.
{"formula": "CoNi9Zn2", "space_group": "P4/mmm", "property": "electric field gradients and quadrupole couplings", "method": {"name": "r²SCAN", "program": "our DFT code", "known_error": "In our tests on 74 crystals, none a known magnet or with a U, 83 quadrupole couplings lay typically 10% from the measured ones, but small ones can be far off, and in four salts with nearly degenerate d orbitals Fe's Mössbauer splittings were mostly 1.6 to 3 times too large."}, "notes": ["The gradients are for atoms at rest. Vzz is the tensor's principal value of largest size. A coupling is the size of eQVzz/h, for the isotope's tabulated quadrupole moment Q (Stone, IAEA, INDC(NDS)-0833, 2021). A site's number counts its element's sites in the structure's order.", "The gradients are those of the magnetic state, whose order, uneven filling of the orbitals or slight distortion can give a site a gradient or an asymmetry that the structure's symmetry forbids. Where it makes a site's atoms differ, the largest is given. An NQR line leaves out the hyperfine field of that order, which would split it.", "The remaining notes are on the crystal's structure and ground state.", "r²SCAN puts the magnetic metals Cr, Fe and Co too low in energy beside many of their compounds, so one that has been made can seem unstable, most of all where that element is among its competing phases.", "r²SCAN can give a metal moments that are too large, or that the real one lacks, and can choose the wrong order."], "caution": "Some of these results are doubtful; see the notes after them.", "structure": {"cell": {"a": 3.514, "c": 10.574}, "sites": [["Co", "1a", 0, 0, 0], ["Ni", "1c", 0.5, 0.5, 0], ["Ni", "2e", 0, 0.5, 0.5], ["Ni", "2h", 0.5, 0.5, 0.3315], ["Ni", "4i", 0, 0.5, 0.1612], ["Zn", "2g", 0, 0, 0.3325]], "relaxed_in": "r²SCAN", "starting_structure": "a calculated one from the Alexandria database"}, "values": {"sites": {"Co": {"Vzz_1e21_V_per_m2": 3.18, "asymmetry": 0.0, "Vzz_axis": "along c", "isotope": "59Co", "quadrupole_coupling_size_MHz": 32.3, "highest_NQR_line_MHz": 6.93}, "Ni1": {"Vzz_1e21_V_per_m2": -0.67, "asymmetry": 0.0, "isotope": "61Ni", "quadrupole_coupling_size_MHz": 2.63, "highest_NQR_line_MHz": 1.32}, "Ni2": {"Vzz_1e21_V_per_m2": 0.31, "asymmetry": 0.71, "isotope": "61Ni", "quadrupole_coupling_size_MHz": 1.23, "highest_NQR_line_MHz": 0.667}, "Ni3": {"Vzz_1e21_V_per_m2": null}, "Ni4": {"Vzz_1e21_V_per_m2": 0.73, "asymmetry": 0.47, "isotope": "61Ni", "quadrupole_coupling_size_MHz": 2.87, "highest_NQR_line_MHz": 1.49}, "Zn": {"Vzz_1e21_V_per_m2": 0.2, "asymmetry": 0.0, "isotope": "67Zn", "quadrupole_coupling_size_MHz": 0.579, "highest_NQR_line_MHz": 0.174}}}, "ground_state": {"method": "r²SCAN", "program": "our DFT code", "energy_above_hull_meV_per_atom": 11, "magnetic_order": "ferromagnetic"}, "notes_on_the_results": {"notes": ["In 10²¹ V/m², Vzz comes out as +0.16 (asymmetry 0.00) at Ni3. That isn't given as a value, since it changes much with the k-points.", "By Löwdin's projections, Co's d orbitals hold 7.66 electrons, and dxy + dx²−y² − (dxz + dyz)/2 − dz² is +0.11, with z along the axis of Vzz. These counts move charge from anions to cations, so they compare only between sites with like neighbours, and to about 0.03 electron. A positive imbalance makes Vzz more positive, but uneven p orbitals, which aren't counted, often outweigh it.", "The gradient at Ni1, Ni2 and Ni4 is less sure than the known error says. In our repeats of gradients over 0.3 × 10²¹ V/m² that passed our other checks, our DFT code's and VASP's sizes differed by over a quarter at 17 of 48 sites of Ni and 12 of 44 of Ir, against 4% of all others.", "At Ni1, Ni2, Ni4 and Zn, a coarser mesh of k-points may change the gradient by up to a quarter, or by 0.04 × 10²¹ V/m² where it is small."]}, "run_times": {"this_property": ["Our DFT code, r²SCAN single point with electric field gradients, 2 runs (12 atoms, spin-polarised): 53 s (726 k-points) and 79 s (1,352 k-points) on 16 vCPUs (AMD EPYC).", "Our DFT code, r²SCAN single point (12 atoms, 726 k-points, spin-polarised): 61 s on 16 vCPUs (AMD EPYC).", "Together these used 51 vCPU-minutes."]}}